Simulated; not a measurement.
{"formula": "Li2SnP2O7", "space_group": "P-1", "property": "relaxed structure and formation energy", "method": {"name": "r²SCAN", "program": "dft", "known_error": "On oxides and halides in our tests, it missed measured formation enthalpies by 0.07 eV per atom and volumes by 1% on average. Its competing phases and elements may have used any of our builds. Put on one zero, their energies agreed within 0.13 meV per atom in nine of ten, but about one magnetic run in fifty ended in another state."}, "notes": ["The values with spin–orbit coupling rest on a further run, with no atom moved. All the others leave it out.", "The hull is built from a list of measured and predicted phases of these elements, in the same method. Most of those were relaxed by a learned potential and then loosely by DFT, which in a few left the potential's cell as it was.", "A label such as Li1 counts that element's sites, in the structure's order.", "The formation energy is relative to bcc Li, grey Sn, black P (measured enthalpies usually start from red P or else from white P, which lies higher) and O₂ molecules.", "The gap in r²SCAN is typically 20 to 30% too narrow, by our tests."], "structure": {"cell": {"a": 5.139, "b": 7.525, "c": 8.542, "alpha": 114.03, "beta": 91.87, "gamma": 88.43}, "sites": [["Li", "2i", 0.1755, 0.1556, 0.0982], ["Li", "2i", 0.1915, 0.1346, 0.5011], ["Sn", "2i", 0.2637, 0.7279, 0.1887], ["P", "2i", 0.2862, 0.5597, 0.7874], ["P", "2i", 0.3177, 0.8832, 0.7011], ["O", "2i", -0.0032, 0.407, 0.1685], ["O", "2i", 0.1644, 0.9744, 0.8626], ["O", "2i", 0.1857, 0.8996, 0.5462], ["O", "2i", 0.3444, 0.651, 0.6524], ["O", "2i", 0.3649, 0.3428, 0.6974], ["O", "2i", 0.3962, 0.0511, 0.2777], ["O", "2i", 0.4708, 0.6593, 0.9431]], "relaxed_in": "r²SCAN", "before_relaxation": {"source": "a calculated one from the Materials Project", "space_group": "P-1", "cell": {"a": 5.212, "b": 7.576, "c": 8.663, "alpha": 113.49, "beta": 91.08, "gamma": 90.24}, "sites": [["Li", "2i", 0.1915, 0.1624, 0.0909], ["Li", "2i", 0.1985, 0.1354, 0.4982], ["Sn", "2i", 0.2678, 0.7283, 0.1907], ["P", "2i", 0.2747, 0.5582, 0.7914], ["P", "2i", 0.3039, 0.8779, 0.6964], ["O", "2i", 0.0018, 0.4131, 0.1505], ["O", "2i", 0.1495, 0.9744, 0.8548], ["O", "2i", 0.1826, 0.8929, 0.5397], ["O", "2i", 0.3077, 0.6454, 0.6503], ["O", "2i", 0.3492, 0.3436, 0.7023], ["O", "2i", 0.4073, 0.063, 0.2817], ["O", "2i", 0.4693, 0.6651, 0.9372]]}}, "values": {"formation_energy_eV_per_atom": -2.292, "energy_above_hull_meV_per_atom": 29, "cohesive_energy_eV_per_atom": 5.05, "band_gap_eV": 4.61, "gap_is_direct": false, "least_direct_gap_eV": 4.65, "density_g_per_cm3": 3.38, "volume_Å3_per_atom": 12.56, "magnetic_order": "none", "formation_energy_with_spin_orbit_eV_per_atom": -2.289, "band_gap_with_spin_orbit_eV": 4.57, "least_direct_gap_with_spin_orbit_eV": 4.61, "dimensions_of_bonding": 3, "is_polar": false, "nearest_neighbours_Å": {"P–O": 1.5, "Li–O": 1.92, "Sn–O": 2.24}, "neighbours": {"Li1": "5 O at 1.92 to 2.44 Å [distorted LiO₅ trigonal bipyramid]", "Li2": "4 O at 1.96 to 2.06 Å [LiO₄, with angles of 87 to 127°]", "Sn": "5 O (3 at 2.24 to 2.35 and 2 at 2.75 to 2.83 Å) [1 more O at 2.97 Å]", "P1 and P2": "4 O at 1.50 to 1.63 Å", "O1": "1 P at 1.50 Å, 1 Li at 1.95 Å and 1 Sn at 2.75 Å", "O2": "1 P at 1.51 Å and 2 Li at 1.92 and 2.13 Å", "O3": "1 P at 1.52 Å, 2 Li at 1.96 and 1.97 Å and 1 Sn at 2.83 Å", "O4": "2 P at 1.60 and 1.63 Å (122° apart)", "O5": "1 P at 1.54 Å, 1 Li at 1.98 Å and 1 Sn at 2.26 Å", "O6": "1 P at 1.55 Å, 2 Li at 2.06 and 2.25 Å and 1 Sn at 2.35 Å", "O7": "1 P at 1.54 Å, 1 Sn at 2.24 Å and 1 Li at 2.44 Å"}, "shortest_distances_of_other_pairs_Å": {"Li–Li": 2.86, "Sn–P": 3.14, "Li–Sn": 3.16}, "lowest_mixture_of_other_formulas": [{"formula": "Li4P2O7", "space_group": "P2_1/c", "share_of_atoms": 0.542, "formation_energy_eV_per_atom": -2.542, "structure_is_from": "the Materials Project"}, {"formula": "Sn2P2O7", "space_group": "P-1", "share_of_atoms": 0.458, "formation_energy_eV_per_atom": -2.061, "structure_is_from": "the Materials Project"}], "energy_above_that_mixture_meV_per_atom": 29}, "notes_on_the_results": {"notes": ["DFT reaches this structure both by itself and after a learned potential has taken the relaxation's first steps. No distortion of lower symmetry was looked for, except any that an order of spins or orbitals brings, so the crystal may be unstable against one.", "Through its 5 O, Li1 shares an edge with 1 Li, and corners with 1 Li (Li–O–Li 109°), 3 Sn and 5 P. Through its 4 O, Li2 shares edges with 1 Li and 1 Sn, and corners with 1 Li (Li–O–Li 109°), 2 Sn and 4 P. Through its 5 O, Sn shares an edge with 1 Li, and corners with 5 Li and 5 P. Through its 4 O, P1 shares corners with 3 Li, 3 Sn and 1 P (P–O–P 122°). Through its 4 O, P2 shares corners with 6 Li, 2 Sn and 1 P (P–O–P 122°).", "Another structure of this formula, one from the Materials Project in space group C2/c, lies 10 meV per atom below the crystal. That structure has a formation energy of −2.302 eV per atom and 12.2 Å³ per atom, and is listed with 48 atoms in its primitive cell. On its own mesh of k-points, that structure's gap is 4.4 eV in r²SCAN.", "No moments survive from a start with parallel spins.", "The band gap is indirect, from a point near k = (0.22, 0.43, 0.07) to the zone-boundary point k = (0, 0.5, −0.5). The least direct gap lies at the zone-boundary point k = (0, 0.5, −0.5). Here k is in the reciprocal axes of the conventional cell."]}, "run_times": {"relaxation_and_ground_state": ["The learned potential PET-MAD, first guess at the structure, which DFT may not use (24 atoms): 10 s on 4 vCPUs (Intel Xeon).", "r²SCAN single point, 3 runs (24 atoms): from 6 s (36 k-points, spin-polarised) to 19 s (144 k-points) on 16 vCPUs (Intel Xeon), summing to 36 s.", "r²SCAN single point (24 atoms, 24 k-points): 17 s on 4 vCPUs (Intel Xeon).", "r²SCAN relaxation, 2 runs (24 atoms): 13 s (24 k-points, 10 steps) and 26 s (36 k-points, 9 steps) on 16 vCPUs (Intel Xeon).", "r²SCAN single point with band energies, 3 runs (24 atoms, 36 k-points): from 8 s (bands at 38 k-points) to 14 s (bands at 45 k-points) on 16 vCPUs (Intel Xeon), summing to 34 s.", "r²SCAN+SOC single point with band energies (24 atoms, 24 k-points, bands at 14 k-points): 19 s on 16 vCPUs (Intel Xeon).", "Together these used 36 vCPU-minutes."]}}